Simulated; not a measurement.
{"formula": "Tl3CuNb2Se12", "space_group": "P2_1/c", "property": "relaxed structure and ground state", "method": {"name": "rVV10", "program": "VASP 6.6.1", "in_general": "The crystal is relaxed with density functional theory in VASP, a plane-wave PAW code, using rVV10, a nonlocal van der Waals functional, with spin. DFT starts from a learned potential's guess (PET-MAD or PET-OMat) where that lies near the starting structure, and from the starting structure too where the guess goes far. A few collinear magnetic orders are tried wherever a moment survives, and the relaxation keeps the starting symmetry unless such an order lowers it. All this is at 0 K, for perfectly ordered crystals, without zero-point energy, spin–orbit coupling or a Hubbard U. VASP gives the energies, forces and stresses, and our own optimiser moves the atoms and the cell, with the stress corrected for the finite cutoff.", "caveats": ["Spin–orbit coupling, which is left out, may narrow or close this gap. In our tests on 202 insulators with thallium, pooled over methods from PBE and r²SCAN to hybrids and G₀W₀, it took 0.15 eV off the gap in the median, and up to 1.0."]}, "structure": {"cell": {"a": 9.615, "b": 13.432, "c": 17.258, "beta": 117.31}, "sites": [["Tl", "4e", 0.1227, 0.0908, 0.2297], ["Tl", "4e", 0.2408, 0.5779, 0.9954], ["Tl", "4e", 0.3365, 0.1119, 0.8493], ["Cu", "4e", 0.1067, 0.1844, 0.4252], ["Nb", "4e", 0.2162, 0.7229, 0.2245], ["Nb", "4e", 0.4058, 0.2223, 0.5799], ["Se", "4e", 0.0036, 0.6411, 0.6361], ["Se", "4e", -0.0074, 0.1104, 0.0117], ["Se", "4e", 0.0574, 0.7057, 0.8013], ["Se", "4e", 0.0826, 0.561, 0.1652], ["Se", "4e", 0.122, 0.2266, 0.5687], ["Se", "4e", 0.3337, 0.7238, 0.6218], ["Se", "4e", 0.3493, 0.659, 0.3974], ["Se", "4e", 0.3616, 0.6026, 0.8264], ["Se", "4e", 0.3656, 0.1572, 0.4365], ["Se", "4e", 0.3892, 0.0838, 0.0603], ["Se", "4e", 0.3843, 0.0646, 0.6664], ["Se", "4e", 0.5008, 0.6758, 0.2509]], "relaxed_in": "rVV10", "starting_structure": "a measured one from the Crystallography Open Database", "before_relaxation": {"space_group": "P2_1/c", "cell": {"a": 9.575, "b": 13.172, "c": 16.83, "beta": 117.73}, "sites": [["Tl", "4e", 0.1076, 0.0904, 0.2336], ["Tl", "4e", 0.2391, 0.5797, 0.9969], ["Tl", "4e", 0.3253, 0.1179, 0.85], ["Cu", "4e", 0.1068, 0.1846, 0.4272], ["Nb", "4e", 0.2169, 0.7251, 0.2229], ["Nb", "4e", 0.4102, 0.222, 0.5837], ["Se", "4e", 0.0029, 0.6411, 0.6298], ["Se", "4e", 0.0041, 0.1147, 0.0177], ["Se", "4e", 0.0619, 0.7072, 0.8011], ["Se", "4e", 0.0881, 0.562, 0.1612], ["Se", "4e", 0.1307, 0.2258, 0.575], ["Se", "4e", 0.3333, 0.7203, 0.6204], ["Se", "4e", 0.3531, 0.6585, 0.3968], ["Se", "4e", 0.3597, 0.6012, 0.8231], ["Se", "4e", 0.3629, 0.1553, 0.4382], ["Se", "4e", 0.3916, 0.0844, 0.0617], ["Se", "4e", 0.3942, 0.0644, 0.6711], ["Se", "4e", 0.4973, 0.6792, 0.247]]}}, "values": {"volume_Å3_per_atom": 27.5, "density_g_per_cm3": 6.07, "formation_energy_eV_per_atom": -0.418, "band_gap_eV": 0.89, "least_direct_gap_eV": 0.91, "magnetic_order": "none"}, "measured": ["Measured at 175 K: a = 9.575 Å, b = 13.172 Å, c = 16.830 Å and β = 117.73° (McGuire et al., Chemistry of Materials, 2005; COD 4000525). The relaxed volume is 5.4% larger. In the measured cell, the relaxed fractional coordinates put every atom within 0.19 Å of its measured place."], "notes_on_the_results": {"notes": ["Relaxed Tl₃CuNb₂Se₁₂: space group P2_1/c, 72 atoms in the primitive cell, 27.50 Å³ per atom, 6.07 g/cm³", "Neighbours: Tl1 has 8 Se at 3.15 to 3.70 Å and 1 Cu at 3.67 Å [1 more Se at 4.14 Å]. Tl2 has 9 Se at 3.25 to 3.88 Å and 1 Cu at 3.76 Å [2 more Se at 4.16 to 4.25 Å]. Tl3 has 9 Se at 3.33 to 3.78 Å [2 more Se at 4.01 to 4.06 Å]. Cu has 4 Se (2 at 2.43, 1 at 2.48 and 1 at 2.59 Å) and 2 Nb at 2.93 and 3.04 Å [CuSe₄ tetrahedron, angles 92 to 119°]. Nb1 and Nb2 have 7 Se at 2.48 to 2.97 Å and 1 Cu at 2.93 to 3.04 Å [distorted NbSe₇ pentagonal bipyramid]. Se1 has 1 Cu at 2.59 Å, 2 Se at 2.60 and 2.79 Å, 1 Nb at 2.64 Å and 2 Tl at 3.42 and 3.45 Å. Se2 has 3 Se (1 at 2.49, 1 at 2.60 and 1 at 3.01 Å, the nearest two 91° apart) and 1 Tl at 3.39 Å. Se3 has 1 Nb at 2.62 Å, 3 Se (1 at 2.79, 1 at 3.08 and 1 at 3.11 Å) and 3 Tl (1 at 3.15, 1 at 3.44 and 1 at 3.69 Å). Se4 and Se9 have 1 Cu at 2.43 Å, 1 Nb at 2.48 to 2.49 Å (Cu–Se–Nb 73 to 76°) and 4 Tl at 3.26 to 3.88 Å. Se5 has 1 Cu at 2.48 Å, 1 Se at 2.49 Å, 1 Nb at 2.65 Å and 2 Tl at 3.70 and 3.72 Å. Se6, Se10 and Se11 have 1 Se at 2.44 to 2.49 Å, 1 Nb at 2.60 to 2.65 Å (Se–Se–Nb 62 to 64°) and 2 Tl at 3.25 to 3.54 Å. Se7 has 2 Se at 2.49 and 3.11 Å, 2 Nb at 2.72 and 2.79 Å and 1 Tl at 3.72 Å. Se8 has 2 Se at 2.44 and 3.08 Å, 2 Nb at 2.62 and 2.88 Å and 2 Tl at 3.36 and 3.62 Å. Se12 has 1 Se at 2.46 Å, 2 Nb at 2.64 and 2.97 Å and 1 Tl at 3.66 Å. The shortest Nb–Nb distance is 3.73 Å.", "DFT ends in this structure both from the starting structure and from a learned potential's guess.", "Formation energy: −0.418 eV per atom, from hcp Tl (space group P6_3/mmc), fcc Cu (space group Fm-3m), bcc Nb (space group Im-3m) and trigonal Se (space group P3_121).", "Magnetism: no moments survive from a start with parallel spins.", "Band gap (rVV10): 0.89 eV, indirect, from a point near k = (0, 0.37, 0) to a point near k = (0.5, 0.37, 0). The least direct gap is 0.91 eV, at Γ. Spin–orbit coupling, which is left out, may narrow or close this gap. In our tests on 202 insulators with thallium, pooled over methods from PBE and r²SCAN to hybrids and G₀W₀, it took 0.15 eV off the gap in the median, and up to 1.0. Here k is in the reciprocal axes of the conventional cell."]}, "run_times": {"this_calculation": ["The learned potential PET-MAD, first guess at the structure, which DFT may not use (72 atoms): 20 s on 4 vCPUs (Intel Xeon).", "VASP, rVV10 single point, 4 runs (72 atoms): from 26 min (4 k-points, spin-polarised, light settings) to 1.9 h (16 k-points) on 32 vCPUs, summing to 3.8 h.", "The learned potential PET-OMat, finite-difference Hessian to precondition DFT's relaxation, 3 runs (72 atoms): 23 to 28 s each on 4 vCPUs, summing to 74 s.", "VASP, rVV10 relaxation, 3 runs (72 atoms): from 78 min (4 k-points, 6 steps) to 3.8 h (6 k-points, 8 steps) on 32 vCPUs, summing to 7.4 h.", "VASP, rVV10 single point with band energies (72 atoms, 12 k-points, bands at 113 k-points): 6.2 h on 32 vCPUs (Intel Xeon).", "Together these used 559 vCPU-hours."]}}